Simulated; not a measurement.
{"formula": "Be2Te7Cl6", "space_group": "Pnnm", "property": "point defect", "of": {"defect": "Te vacancy", "site": ["Te", "4f", 0, 0.5, 0.2408]}, "method": {"name": "r²SCAN+rVV10 supercell at one k-point, searched from several starting structures in PBEsol, corrected for its size, and set against HSE06's band edges", "program": "VASP 6.6.1, with our DFT code for the band edges and the permittivity, and pydefect 0.10.1 for the correction", "known_error": "Seven anion vacancies' levels were 0.6 eV from measured ones on average; formation energies were 0.5 eV off for Schottky and Frenkel pairs, nearly all in halides, and a like calculation of neutral oxygen vacancies was 0.8 eV off."}, "notes": ["Charges from +2 to −2 were calculated, in a supercell of 60 atoms whose images lie 10.9 Å apart. There, at one mean-value k-point, away from Γ, VASP relaxed 16 defect structures with PBEsol, and then, with r²SCAN+rVV10, the best at each charge that the defect held. A relaxation stops, often at its first step in the second functional, once it is predicted to gain under 4 meV more in the first or 8 meV in the second, and that gain is counted. One that runs out of steps may have up to 50 meV left. The size correction (after Kumagai and Oba) uses a static permittivity taken as 10.2 to 19.2 by axis. In our DFT code's perturbation theory with r²SCAN a polar vibration is too near zero in frequency to fix the permittivity, and that vibration is taken as real and very soft. Of three sites it is on the one that is lowest at a charge of 0, by 0.00 and 0.43 eV in PBEsol. Its other charges were started only there, and on another site its levels may differ.", "The remaining notes are on the crystal's structure and ground state.", "The gap in r²SCAN+rVV10 is typically 20 to 30% too narrow, by our tests.", "With spin–orbit coupling a gap in r²SCAN+rVV10 is usually too narrow, so it needn't be nearer the real one than the gap without."], "caution": "Some of these results are doubtful; see the notes after them.", "structure": {"cell": {"a": 5.427, "b": 9.772, "c": 16.58}, "sites": [["Be", "4e", 0, 0, 0.0803], ["Te", "2c", 0, 0.5, 0], ["Te", "4f", 0, 0.5, 0.2408], ["Te", "8h", 0.1689, 0.1105, 0.3699], ["Cl", "4g", 0.2437, 0.9136, 0], ["Cl", "8h", 0.143, 0.1508, 0.1453]], "relaxed_in": "r²SCAN+rVV10", "starting_structure": "a measured one from the Crystallography Open Database"}, "values": {"stable_charges": null, "transition_levels": null, "formation_energy_with_fermi_level_at_valence_band_top_eV": null, "formation_energy_with_fermi_level_in_mid_gap_eV": null}, "ground_state": {"method": "r²SCAN+rVV10", "program": "our DFT code", "energy_above_hull_meV_per_atom": 0, "magnetic_order": "none"}, "notes_on_the_results": {"notes": ["The band edges are HSE06's, by our DFT code, 1.8 eV apart. Aligned by the mean electrostatic potential, HSE06's valence-band top lies 0.28 eV below r²SCAN+rVV10's, and its conduction-band bottom 0.18 eV above r²SCAN+rVV10's, whose gap is 1.34 eV with the supercell's settings. These values leave out spin–orbit coupling, which narrows the ground state's gap by 0.16 eV. Unless it is said below, a deep level stays put while those edges move, so its depth changes by that edge's shift.", "The defect's levels aren't settled, since at a charge of +2 the whole cell rearranged. Started from the same rearrangement, the perfect supercell gains nothing that matters in PBEsol, so the rearrangement is the defect's own, and reaches too far for this cell.", "The study goes on without counting those runs of the defect, so none of the numbers below is settled. That leaves no calculated state at a charge of +2, though one there may be stable. It may lie far lower, so any formation energy below may be far too high, and any charge beyond those that were calculated is a guess. As the Fermi level rises through the gap, the defect's charge goes from 0 to −1, then −2. (0/−1) lies 0.43 eV above the valence-band top and 1.37 eV below the conduction-band bottom. (−1/−2) lies 0.96 eV above the valence-band top and 0.84 eV below the conduction-band bottom.", "At a charge of 0, its 2 nearest Te (at first 2.79 Å away) move about 0.55 Å inwards, and its 2 nearest Cl (at first 3.08 Å away) move by under 0.05 Å on average, and two Te have formed a bond of 3.12 Å. At a charge of −1, with one unpaired electron and 78% of the atoms' spin on two Te, its 2 nearest Te (at first 2.79 Å away) move about 0.35 Å inwards, and its 2 nearest Cl (at first 3.08 Å away) move by under 0.05 Å on average. At a charge of −2, its 2 nearest Te (at first 2.79 Å away) move about 0.05 Å inwards, and its 2 nearest Cl (at first 3.08 Å away) move about 0.05 Å outwards.", "Formation energy, not settled: 0.81 eV with the Fermi level in mid-gap (1.27 eV at the valence-band top and −0.93 eV at the conduction-band bottom), with a chemical potential, counted from the element at 0 K, of 0.00 eV for Te, in equilibrium with elemental Te and solid BeCl₂ from the Materials Project. By these energies the crystal can't form from Cl₂ at 1000 K and 1 bar (−1.20 eV for Cl), so the growth that needs the least of that gas is taken, whether or not it is the best. Where the energy is below zero, the defect would form until it had moved the Fermi level.", "At a charge of −2 the defect can capture a hole from the valence-band top, which frees 0.96 eV. Its luminescence isn't settled, since its levels aren't, so these numbers are only for information. The atoms then move, by 6.2 amu^½ Å in mass-weighted distance, and give 0.29 eV to phonons, so the emission peaks at 0.67 eV. Of that relaxation, 0.10 eV is the correction for the cell's size, mostly for the ions' polarisation beyond it. The motion and its forces are only those within the cell. By the forces that set off that motion, the phonons' mean energy is 13 meV, and so the Huang–Rhys factor is 22. That makes the band 0.14 eV wide at half its height in the cold, and 0.29 eV at 300 K. The two states' parabolas cross 0.40 eV up, which is the classical barrier to capture without light. Any error in HSE06's gap passes into these energies.", "At a charge of +2 at least one starting structure didn't settle, or rearranged the whole cell, and is left out.", "The remaining notes are on the crystal's structure and ground state.", "The ground state's band edges weren't searched for again with spin–orbit coupling, so its gap with that may be too wide."]}, "run_times": {"this_property": ["Our DFT code, r²SCAN single point (30 atoms, 12 k-points): 20 s on 4 vCPUs (AMD EPYC).", "Our DFT code, r²SCAN single point (30 atoms, 48 k-points): 16 s on 16 vCPUs (AMD EPYC).", "Our DFT code, r²SCAN single point with band energies, 5 runs (30 atoms): from 13 s (12 k-points, bands at 15 k-points) to 25 s (12 k-points, bands at 28 k-points) on 16 vCPUs, summing to 1.8 min.", "Our DFT code, HSE06 single point with band energies (30 atoms, 8 k-points, bands at 3 k-points): 3.0 min on 32 vCPUs (Intel Xeon).", "Our DFT code, r²SCAN DFPT Γ-point phonons, permittivity and Born charges with their ground state (30 atoms, 24 k-points, further k-points of its own for the field's response): 2.6 min on 16 vCPUs (AMD EPYC).", "Our DFT code, r²SCAN DFPT Γ-point phonons with their ground state (30 atoms, 72 k-points): 9.0 min on 16 vCPUs (Intel Xeon).", "pydefect, finite-size charge corrections, 15 runs: 2 to 4 s each on 4 vCPUs, summing to 35 s.", "Its runs, timed or not, include those on the perfect crystal, and any on an element, but not those behind its hull of competing phases."]}}